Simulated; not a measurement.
{"material": "amorphous Ta₇₁Ni₁₈Ti₁₁", "nominal_atomic_percent": {"Ni": 18.0, "Ta": 71.0, "Ti": 11.0}, "how_its_cells_were_made": "The learned potential PET-MAD-S 1.6 cooled 6 melts of about 100 atoms (starting temperature 2600 to 2700 K) at 20 to 21 K/ps, with its pressure corrected to DFT's, to 45% of their starting temperature, and then to 300 K in a few ps. VASP, in r²SCAN at one k-point, without spin, then relaxed each glass's atoms and volume at 0 K. So fast a quench leaves more disorder than a real glass has, and the composition may really crystallise or unmix.", "cell": "Number 3 of 6. One cell's values scatter about the glass's.", "atoms_in_the_cell": {"Ni": 18, "Ta": 70, "Ti": 11}, "structure": {"method": "A learned potential's quench, relaxed in r²SCAN by VASP.", "cubic_cell_side_angstrom": 11.878, "positions_angstrom": {"Ni": [[8.12, 1.73, 4.28], [11.86, 1.0, 5.45], [1.28, 5.58, 3.6], [2.08, 4.84, 6.02], [0.86, 2.71, 10.29], [9.74, 11.84, 5.23], [6.92, 9.65, 9.97], [10.37, 9.29, 2.16], [6.26, 9.46, 7.67], [4.16, 6.53, 5.75], [11.45, 7.14, 2.83], [0.93, 10.42, 10.33], [10.89, 9.33, 9.02], [6.47, 0.89, 2.65], [10.53, 9.38, 11.33], [8.15, 9.19, 3.79], [7.24, 4.06, 5.79], [5.08, 0.63, 10.89]], "Ta": [[10.72, 1.82, 3.02], [2.09, 0.43, 8.78], [6.09, 1.77, 6.12], [6.76, 11.82, 8.4], [7.1, 5.09, 1.57], [6.3, 5.93, 7.28], [1.07, 0.65, 0.76], [4.3, 0.44, 4.35], [8.51, 1.64, 10.6], [10.87, 7.76, 7.23], [1.62, 7.41, 5.88], [11.02, 5.98, 5.04], [8.87, 9.99, 6.68], [9.67, 2.66, 5.93], [3.25, 11.06, 11.71], [2.98, 6.38, 8.2], [6.13, 2.91, 11.74], [0.06, 2.26, 7.62], [1.68, 1.32, 3.6], [3.55, 8.42, 1.52], [10.55, 7.18, 0.53], [2.66, 5.25, 10.84], [8.82, 4.35, 3.92], [9.26, 5.17, 7.31], [8.55, 7.09, 5.48], [0.25, 5.3, 8.04], [3.95, 9.22, 4.39], [8.63, 11.46, 2.99], [10.09, 11.7, 0.61], [4.53, 4.05, 6.54], [4.0, 1.46, 1.68], [3.0, 8.4, 10.53], [8.09, 7.83, 8.35], [5.1, 6.41, 11.84], [1.36, 8.55, 3.39], [6.06, 3.13, 3.36], [11.48, 11.17, 7.34], [8.4, 2.33, 1.6], [3.32, 3.49, 4.0], [11.7, 11.13, 3.18], [10.9, 2.47, 0.2], [1.51, 6.49, 1.13], [0.55, 7.57, 10.29], [6.79, 11.22, 5.29], [6.19, 7.77, 2.35], [4.25, 4.35, 1.4], [5.63, 10.48, 2.43], [10.93, 4.68, 2.18], [8.94, 6.97, 2.74], [9.25, 0.87, 7.87], [10.1, 3.44, 9.36], [4.22, 11.34, 6.9], [9.02, 10.7, 9.85], [6.31, 8.42, 5.36], [2.46, 3.51, 8.46], [1.59, 9.28, 8.06], [4.88, 4.44, 9.54], [11.85, 4.91, 11.24], [0.82, 9.49, 0.77], [1.56, 3.46, 1.6], [10.71, 8.98, 4.73], [5.43, 7.5, 9.42], [7.23, 3.05, 8.22], [7.77, 7.39, 11.41], [10.02, 6.47, 9.75], [7.46, 5.19, 9.9], [2.66, 10.89, 2.57], [0.43, 3.5, 4.71], [8.21, 9.49, 0.99], [4.63, 1.74, 8.64]], "Ti": [[1.77, 10.73, 5.44], [4.41, 10.48, 9.33], [9.19, 4.58, 11.82], [3.13, 2.33, 11.07], [5.5, 9.32, 11.74], [2.64, 1.76, 6.3], [3.51, 6.36, 3.48], [7.01, 0.01, 0.25], [4.07, 8.54, 7.11], [6.17, 5.7, 4.26], [11.28, 0.53, 9.98]]}}, "density": {"method": "The volume that VASP's r²SCAN gave after the learned potential's quench.", "known_error": "Against 31 measured amorphous metals it was 3% high on average, and its root-mean-square error in a change was 9%.", "g_per_cm3": 14.1}, "resistivity": {"method": "Calculated by the Kubo–Greenwood formula, in r²SCAN without spin, by our plane-wave PAW DFT code, at 500 eV on a shifted 3×3×3 mesh. The formula's delta function is broadened to a half-width of 0.1 eV at 1/e of its height. The conductivity is averaged over the axes. The structure is VASP's relaxed one, with no thermal motion, so the temperature enters only by the Fermi function. Spin–orbit coupling, localisation beyond the cell, and a real sample's impurities, voids and surfaces are left out.", "known_error": "It narrowly missed our bar on 93 measured amorphous metals with under 40% of Mn, Fe and Co. It was about 10% low on average, and the root-mean-square error of the logarithm was 26% (32% among films), against 53% for one constant. By a split made afterwards, the 71 that are based on transition metals give 21% against 28%, with 83% of clearly different pairs in the right order, where our bar is 85%. All ten that measure over 300 µΩ cm came out at 0.4 to 0.7 of that. Only one of the 93 held nitrogen, and none was a boride or phosphide of an early transition metal.", "at_300_k_microohm_cm": 149.0, "at_other_broadenings_microohm_cm": {"0.05 eV": 150.0, "0.2 eV": 146.0, "0.4 eV": 144.0}, "notes_on_the_results": {"cautions": ["Among the checked alloys that were calculated at 100 to 200 µΩ cm, one constant did as well as this method (22%), so a small difference from another such alloy may not be real."]}}, "density_of_states": {"method": "Our sums over the same levels, in r²SCAN without spin, by our plane-wave PAW DFT code, each broadened by exp(−x²/s²) with s = 0.15 eV, and counting both spins.", "known_error": "It wasn't checked against measurements. A measured Sommerfeld coefficient is larger than the bare one, by the electrons' coupling to vibrations and spins.", "at_the_fermi_level_per_ev_and_atom": 0.89}, "run_times": ["r²SCAN ground state and Kubo–Greenwood sums in our DFT code (99 atoms): 380 s on 16 vCPUs (AMD EPYC)."]}